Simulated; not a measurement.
{"formula": "TiTa3", "space_group": "P4/mmm", "property": "electric field gradients and quadrupole couplings", "method": {"name": "r²SCAN", "program": "dft", "known_error": "In our tests on 74 crystals, none a known magnet or with a U, 83 quadrupole couplings lay typically 10% from the measured ones, but small ones can be far off, and in four salts with nearly degenerate d orbitals Fe's Mössbauer splittings were mostly 1.6 to 3 times too large."}, "notes": ["The gradients are for atoms at rest. Vzz is the tensor's principal value of largest size. A coupling is the size of eQVzz/h, for the isotope's tabulated quadrupole moment Q (Stone, IAEA, INDC(NDS)-0833, 2021). A site's number counts its element's sites in the structure's order.", "Spin–orbit coupling is left out, which can move the gradients at and beside Ta. In our tests it moved some heavy elements' by next to nothing, and Bi's in Bi₂Se₃ by over half.", "The gradients are those of the magnetic state, whose order, uneven filling of the orbitals or slight distortion can give a site a gradient or an asymmetry that the structure's symmetry forbids. Where it makes a site's atoms differ, the largest is given. An NQR line leaves out the hyperfine field of that order, which would split it.", "The remaining notes are on the crystal's structure and ground state.", "r²SCAN can give a metal moments that are too large, or that the real one lacks, and can choose the wrong order."], "caution": "Some of these results are doubtful; see the notes after them.", "structure": {"cell": {"a": 4.665, "c": 3.279}, "sites": [["Ti", "1a", 0, 0, 0], ["Ta", "1c", 0.5, 0.5, 0], ["Ta", "2e", 0, 0.5, 0.5]], "relaxed_in": "r²SCAN", "starting_structure": "a calculated one from the Alexandria database"}, "values": {"sites": {"Ti": {"Vzz_1e21_V_per_m2": 0.62, "asymmetry": 0.0, "Vzz_axis": "along c", "isotope": "49Ti", "quadrupole_coupling_size_MHz": 3.68, "highest_NQR_line_MHz": 0.788}, "Ta1": {"Vzz_1e21_V_per_m2": -4.33, "asymmetry": 0.0, "isotope": "181Ta", "quadrupole_coupling_size_MHz": 332, "highest_NQR_line_MHz": 71.2}, "Ta2": {"Vzz_1e21_V_per_m2": -10.8, "asymmetry": 0.88, "isotope": "181Ta", "quadrupole_coupling_size_MHz": 827, "highest_NQR_line_MHz": 163}}}, "ground_state": {"method": "r²SCAN", "program": "dft", "energy_above_hull_meV_per_atom": 63, "magnetic_order": "antiferromagnetic"}, "notes_on_the_results": {"notes": ["At Ta1 and Ta2, a coarser mesh of k-points may change the gradient by up to a quarter, or by 0.04 × 10²¹ V/m² where it is small.", "Where the asymmetry is near 1, Vzz's sign and axis say little."]}, "run_times": {"this_property": ["r²SCAN single point with electric field gradients, 2 runs (8 atoms, spin-polarised): 23 s (1,280 k-points) and 84 s (2,704 k-points) on 16 vCPUs (Intel Xeon)."]}}